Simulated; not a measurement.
{"fragment": "CH2C", "formula": "C2H2", "face": "NbSi₂(10-12)", "about": "Part of a network of reactions for the thermal atomic layer deposition of NbSi2 on itself. The slab was cut from the crystal at rev-vdW-DF2's lattice (a = 4.810, c = 6.607 Å), and is 7.6 Å thick, with its lowest 52% of atoms held and Si outermost. In rev-vdW-DF2 it had the lowest surface energy, by only 1 to 3%, of 24 endings of 6 low-index faces that aren't polar, each in its smallest cell, at chemical potentials midway between those of the film's equilibria with its two neighbouring solids. In rev-vdW-DF2's tests of this slab with Cl, CO and an adatom, a finer k-mesh than the energies' moved an energy of adsorption by up to 0.006 eV (0.5%), a wider cell (where the site was the same) by 0.01 eV (1.0%), and more held layers by 0.03 eV (2.5%), where the percentages are of those energies' mean size.", "method": "Plane-wave PAW DFT. rev-vdW-DF2 made the structures and vibrations, from starts that learned potentials proposed, and r²SCAN+rVV10, optB88-vdW and RPBE are single points on those structures. optB88-vdW is close kin to rev-vdW-DF2, so their agreement shows little, and RPBE has no dispersion, so it binds large fragments too weakly. A star marks what is adsorbed. Each fragment is alone in its cell on a clean face, where a film that grows is crowded and rough. Energies are electronic, with no zero-point energy unless they say so. The slab is Nb27Si60, with its lowest 45 atoms held, in a cell of 1.53 nm² by 22.5 Å, with a dipole correction. Its k-mesh is 2×2 shifted for structures and 3×3 shifted for energies, which are extrapolated from a Gaussian smearing of 0.2 eV. Each energy had a search for lower electronic states. rev-vdW-DF2's also tested for a magnet, and the other methods have spin only where it found one. Free molecules and solids were relaxed in rev-vdW-DF2 too, in cells and meshes of their own, and each method has one cutoff for them and the slab. Atoms count as bonded within 1.22 times the sum of their covalent radii plus 0.1 Å, and hollows of different stacking aren't told apart. Wavenumbers are with the slab held still, so by the reduced mass the stretch of a bond to one of its atoms is too low, by up to about half where that atom is much the lighter.", "search": "The learned potential PET-MAD relaxed 40 starts, which were made by docking it at random sites. It then tried 16 changes to the lowest. Another learned potential relaxed 96 more starts. DFT relaxed 5 of the proposed structures.", "known_errors": ["Against 9 binding energies of H, O and small molecules on Ru, Rh and Ir, derived from measurements, the mean absolute error was 0.33 eV (29% of the mean size) in rev-vdW-DF2, 0.49 (43%) in r²SCAN+rVV10, 0.33 (29%) in optB88-vdW and 0.29 (25%) in RPBE. In rev-vdW-DF2, all of them were too strong. RPBE's error is mostly that of NH₃ and two alkanes, which it binds too weakly or not at all. In rev-vdW-DF2, 7 differences between them of over 0.2 eV (0.61 on average) were 25% off, and 100% had the right sign. So rev-vdW-DF2 missed our pass mark (0.2 eV and 25%, with differences under 50% off and 85% right in sign). Trends between faces are barely tested. No measured case had a halogen, a precursor or a large ligand, or was on Mo or a compound.", "A random 75 early fragments were searched again, about three times as hard and from another seed. In rev-vdW-DF2 that found a state over 0.1 eV lower (3% of a mean formation energy) in 6 of them, by at most 0.8 eV. The larger ones among them had had about 50 to 65 starts on PET-MAD, where later ones have 112."], "formation_energy_eV": {"reaction": "2 CH4(g) → CH2C* + 3 H2(g)", "rev-vdW-DF2": 1.81, "r²SCAN+rVV10": 2.09, "optB88-vdW": 1.83, "RPBE": 2.59, "range": "0.78 eV, 37% of their mean size (0.28 eV without RPBE)", "signs": "agree"}, "in_rev-vdW-DF2": {"bonded": "C to 2 Nb and 1 Si; C to 1 Nb", "bonds_to_the_slab_Å": {"C1–Si(s)": [1.81], "C1–Nb(s)": [2.23, 2.27], "C2–Nb(s)": [2.48]}, "own_bonds_Å": {"C1–C2": 1.41, "C2–H3": 1.1, "C2–H4": 1.1}, "bader_charge_e": -1.45, "bader_charges_e": {"C1": -1.33, "C2": -0.18, "H3": 0.05, "H4": 0.02}, "work_function_eV": {"clean": 4.98, "with_it": 4.8}, "d_band_centre_of_the_bonded_atoms_when_clean_eV": 0.6, "largest_move_of_a_slab_atom_Å": 0.26, "wavenumbers_cm-1": "201 250 357 451 500 694 878 1007 1266 1412 2934 3038", "poses_and_their_eV_above_it_on_the_structures_mesh": [["C to 2 Nb and 1 Si; C to 1 Nb", 0.0], ["C to 1 Nb and 2 Si; C to 1 Nb", 0.06], ["C to 1 Nb and 2 Si; C to 1 Si", 0.16], ["C to 1 Nb and 2 Si; C to 1 Nb and 1 Si", 0.18]], "structure_Å": "C1 0.00 0.00 0.17; C2 0.98 0.57 1.01; H3 1.48 0.00 1.79; H4 0.91 1.65 1.22; Nb(s) -1.20 0.83 -1.52; Nb(s) 1.81 -0.30 -1.16; Si(s) -0.62 -1.66 -0.24"}, "run_times": ["a search for a fragment's poses with the learned potential PET-MAD (91 atoms): 177 s on 16 vCPUs (AMD EPYC).", "relaxations with a learned potential, and not DFT (91 atoms): 14 s on one shared H100.", "rev-vdW-DF2 relaxation of a slab, 6 runs (87 to 91 atoms): 33 to 532 s each on 16 vCPUs (AMD EPYC, Intel Xeon).", "rev-vdW-DF2 single point on a slab, with a search for lower electronic states, 4 runs (87 to 91 atoms): 16 to 191 s each on 16 vCPUs (AMD EPYC).", "r²SCAN+rVV10 single point on a slab, with a search for lower electronic states, 2 runs (87 to 91 atoms): 126 to 171 s each on 16 vCPUs (AMD EPYC, Intel Xeon).", "optB88-vdW single point on a slab, with a search for lower electronic states, 2 runs (87 to 91 atoms): 36 to 43 s each on 16 vCPUs (AMD EPYC).", "RPBE single point on a slab, with a search for lower electronic states, 2 runs (87 to 91 atoms): 31 to 56 s each on 16 vCPUs (AMD EPYC, Intel Xeon).", "rev-vdW-DF2 force constants of an adsorbate by finite differences in the DFT code (91 atoms): 346 s on 16 vCPUs (AMD EPYC)."]}